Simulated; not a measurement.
{"material": "amorphous Sb₃₀Ge₇Se₅₆S₇", "family": "selector and phase-change alloys", "design": {"base": "Se", "second": "Sb", "second_percent": 30, "third": "Ge", "third_percent": 7, "fourth": "S", "fourth_percent": 7}, "nominal_atomic_percent": {"Ge": 7.0, "S": 7.0, "Sb": 30.0, "Se": 56.0}, "method": "One cell of this glass, which learned potentials quenched from the melt and DFT then relaxed. One cell's values scatter about the glass's. The melts were cooled under a load, which was chosen to bring six trial glasses near their measured densities. So fast a quench leaves more disorder than a real glass has, and the composition may really crystallise or unmix. VASP then calculated the cells in r²SCAN+rVV10 at one k-point, without spin. A learned potential proposes how the ions follow a strain or a field, and directions in which it slides are pinned. That can leave one cell's modulus a fifth too high. The moduli are Voigt's averages, an upper bound. Neighbours are counted within 0.4 Å of the sum of their covalent radii but not across four-membered rings, and their means are over the atoms. The mean bond length averages each kind of bond's median. The formation energy is from the elements' crystals and molecules, with no correction. The electrons' responses are plain r²SCAN's. The spectrum is of independent electrons on a finer mesh, with the empty bands raised by HSE06's shift. Tauc's line is fitted where α is 100,000 to 400,000 per cm. The index is at 1550 nm, from that spectrum alone. The index leaves out the defects' absorption, below the Tauc gap or under 0.25 eV in r²SCAN. A nearly gapless cell's index can be a fifth from the others'.", "check_against_measurements": {"summary": "Against measurements on chalcogenide films and glasses, this method's mean error, and its root-mean-square error in a change, were: density 3% low and 4% (32 cases, and 1 with no value); Young's modulus 14% low and 20% (32 cases); index 7% high and 11% (18 cases); dielectric constant κ 4% high and 24% (8 cases, and 2 with no value); Tauc gap 22% low and 29% (27 cases). Over amorphous materials of all sorts, they were 1% high and 2% for 50 bond lengths, and 1% high and 13% for 53 coordination numbers. Between like materials the Tauc gap did no better than predicting no change. There were too few cases to judge dielectric constant κ. No formation energy or thermal conductivity was compared.", "properties": {"density": {"bar": "met", "least_change_taken_as_resolved": "10%"}, "Young's modulus": {"bar": "missed, with an error in a change of 20%, against a bar of 13% and 44% for predicting no change", "least_change_taken_as_resolved": "22%"}, "refractive index": {"bar": "missed, with an error in a change of 11%, against a bar of 3.5% and 22% for predicting no change", "least_change_taken_as_resolved": "13%"}, "mean bond length": {"bar": "missed, with an error in a change of 2.7% among films, against a bar of 2% and 22% for predicting no change", "least_change_taken_as_resolved": "4%"}, "mean coordination number": {"bar": "missed, with an error in a change of 13% (15% among films), against a bar of 10% and 69% for predicting no change", "least_change_taken_as_resolved": "17%"}}, "failed": {"Tauc gap, between like materials": "an error in a change of 29%, against a bar of 9% and 24% for predicting no change"}}, "atoms_in_the_cell": {"Ge": 7, "S": 7, "Sb": 30, "Se": 56}, "density_g_per_cm3": 4.964, "youngs_modulus_gpa": 20.864, "mean_coordination": 2.66, "mean_bond_length_angstrom": 2.579, "formation_energy_ev_per_atom": -0.191, "bulk_modulus_gpa": 17.813, "shear_modulus_gpa": 7.995, "failures": [], "structure_from_the_learned_potential": {"cubic_cell_side_angstrom": 14.437, "positions_angstrom": {"Ge": [[3.354, 7.741, 11.633], [4.506, 3.87, 7.362], [12.11, 4.393, 9.668], [8.742, 10.11, 10.19], [14.364, 11.019, 0.514], [0.184, 9.087, 7.836], [3.926, 3.951, 0.841]], "S": [[13.964, 2.602, 12.787], [3.689, 0.875, 9.99], [8.993, 8.086, 11.103], [12.293, 13.952, 8.332], [4.389, 4.346, 9.521], [12.979, 9.067, 6.322], [4.023, 14.271, 2.038]], "Sb": [[6.508, 6.428, 8.85], [9.135, 5.023, 6.937], [3.45, 14.32, 12.25], [5.045, 1.229, 3.674], [10.216, 6.378, 2.385], [7.453, 2.874, 0.112], [10.699, 0.098, 4.201], [2.175, 12.74, 9.213], [10.279, 10.437, 1.967], [8.239, 8.379, 13.476], [0.147, 8.399, 4.586], [13.788, 13.003, 6.547], [13.448, 0.638, 14.231], [5.858, 12.465, 8.853], [12.065, 1.818, 7.372], [9.543, 12.909, 7.526], [14.315, 8.407, 12.876], [3.571, 9.732, 2.916], [2.41, 5.111, 4.382], [3.823, 12.855, 5.39], [13.592, 1.138, 10.806], [8.732, 0.093, 12.321], [1.686, 5.985, 9.314], [7.994, 8.497, 4.502], [1.267, 13.648, 2.397], [11.186, 4.048, 13.389], [5.373, 7.226, 0.923], [12.932, 3.609, 2.422], [5.872, 2.142, 9.878], [7.104, 12.936, 1.387]], "Se": [[5.347, 11.234, 4.067], [13.239, 0.615, 4.786], [10.639, 8.338, 4.273], [10.775, 4.194, 3.715], [7.258, 10.817, 13.174], [3.74, 11.234, 7.44], [8.539, 2.73, 12.185], [2.09, 12.079, 0.499], [9.187, 11.544, 12.07], [2.981, 6.115, 0.871], [14.428, 11.189, 8.956], [13.343, 10.865, 12.83], [11.512, 1.72, 1.197], [3.519, 8.032, 9.294], [14.314, 5.768, 4.585], [12.829, 5.414, 0.544], [9.702, 1.413, 6.296], [10.923, 2.323, 9.797], [10.665, 8.924, 14.296], [8.964, 5.214, 14.431], [2.288, 3.602, 6.525], [6.475, 10.034, 9.559], [1.951, 5.811, 11.899], [11.959, 14.074, 12.391], [5.776, 1.864, 7.287], [1.861, 2.724, 1.104], [7.491, 0.466, 3.105], [4.965, 7.686, 3.645], [1.947, 2.665, 3.447], [1.557, 11.999, 4.427], [5.625, 5.717, 6.446], [5.384, 3.722, 2.682], [2.058, 9.629, 12.266], [0.958, 13.658, 11.689], [11.703, 5.222, 7.473], [11.577, 5.833, 11.448], [9.661, 12.927, 0.958], [1.329, 0.061, 7.38], [14.017, 7.59, 9.543], [0.121, 8.735, 1.088], [7.788, 9.757, 2.13], [4.301, 12.05, 11.499], [4.527, 9.621, 0.494], [10.32, 10.509, 8.51], [5.47, 7.237, 12.467], [7.173, 12.396, 6.55], [13.249, 12.35, 2.093], [6.5, 0.092, 13.718], [7.818, 14.35, 9.872], [8.593, 7.502, 7.465], [14.337, 3.655, 9.409], [5.234, 3.633, 13.342], [7.898, 6.091, 3.557], [8.181, 4.41, 9.283], [2.023, 8.478, 6.427], [10.651, 12.135, 5.251]]}}, "structure_relaxed_by_dft": {"cubic_cell_side_angstrom": 14.336, "positions_angstrom": {"Ge": [[3.305, 7.757, 11.445], [4.424, 3.786, 7.302], [12.092, 4.414, 9.567], [8.83, 10.102, 10.253], [14.28, 10.829, 0.653], [0.217, 9.033, 7.544], [3.714, 3.943, 0.829]], "S": [[13.966, 2.52, 12.724], [3.391, 1.037, 10.14], [9.079, 8.065, 11.187], [12.238, 13.845, 8.306], [4.32, 4.325, 9.467], [12.788, 9.312, 6.199], [3.989, 14.256, 1.962]], "Sb": [[6.557, 6.359, 8.69], [9.064, 4.967, 6.765], [3.291, 14.197, 12.303], [4.892, 1.326, 3.686], [10.28, 6.32, 2.1], [7.114, 2.57, 0.121], [10.612, 0.112, 4.166], [2.178, 12.677, 9.259], [10.385, 10.397, 2.286], [8.197, 8.294, 13.486], [13.987, 8.327, 4.262], [13.745, 12.854, 6.552], [13.301, 0.582, 14.144], [5.893, 12.248, 8.797], [12.028, 1.809, 7.245], [9.552, 12.842, 7.558], [14.235, 8.347, 12.719], [3.541, 9.789, 2.766], [2.232, 5.186, 4.442], [3.861, 12.833, 5.446], [13.45, 1.195, 10.646], [8.779, 0.172, 12.068], [1.658, 6.039, 9.085], [7.24, 8.459, 4.429], [1.374, 13.643, 2.375], [11.211, 4.012, 13.233], [5.286, 7.119, 0.646], [12.777, 3.448, 2.49], [5.651, 2.175, 9.913], [7.131, 12.822, 1.574]], "Se": [[5.327, 11.255, 3.975], [13.134, 0.683, 4.793], [11.188, 7.882, 3.969], [10.549, 4.144, 3.576], [7.322, 10.757, 13.248], [3.752, 11.134, 7.44], [8.439, 2.842, 12.196], [2.084, 11.96, 0.513], [9.271, 11.515, 12.157], [2.832, 6.144, 0.794], [0.072, 11.092, 8.821], [13.089, 10.731, 12.96], [11.314, 1.731, 1.071], [3.506, 8.05, 9.11], [14.017, 5.67, 4.527], [12.663, 5.454, 0.735], [9.611, 1.4, 6.284], [10.952, 2.304, 9.825], [10.647, 8.607, 0.225], [9.076, 5.161, 0.005], [2.199, 3.548, 6.495], [6.552, 9.904, 9.642], [1.882, 5.847, 11.692], [11.867, 13.94, 12.254], [5.591, 1.719, 7.341], [1.657, 2.759, 1.181], [7.397, 0.577, 3.156], [4.824, 7.656, 3.607], [1.896, 2.71, 3.549], [1.625, 11.999, 4.417], [5.63, 5.545, 6.317], [5.281, 3.766, 2.608], [2.053, 9.647, 12.149], [0.911, 13.361, 11.568], [11.636, 5.108, 7.334], [11.659, 5.866, 11.359], [9.711, 12.799, 1.185], [1.373, 0.053, 7.423], [13.845, 7.547, 9.225], [0.317, 8.512, 1.035], [7.825, 9.834, 2.261], [4.481, 12.101, 11.344], [4.69, 9.62, 0.413], [10.417, 10.462, 8.587], [5.455, 7.236, 12.269], [7.182, 12.24, 6.524], [13.255, 12.023, 2.375], [6.601, 0.016, 13.606], [7.647, 14.181, 9.728], [8.565, 7.453, 7.341], [14.302, 3.626, 9.302], [4.975, 3.454, 13.212], [7.908, 6.197, 3.299], [8.144, 4.294, 9.128], [1.937, 8.391, 6.074], [10.596, 12.051, 5.234]]}}, "run_times": ["melt and quench on a learned NEP in LAMMPS, and an anneal on PET-MAD-S 1.6, 6 runs (100 atoms): 1,065 to 1,137 s each on 4 vCPUs (AMD EPYC).", "r²SCAN+rVV10 relaxation in VASP, 6 runs (100 atoms): 424 to 2,841 s each on 16 vCPUs (AMD EPYC, Intel Xeon).", "r²SCAN response to a field in VASP, 4 runs (100 atoms): 1,812 to 4,562 s each on 16 vCPUs (AMD EPYC).", "r²SCAN+rVV10 force constants in VASP, 4 runs (100 atoms): 519 to 805 s each on 16 vCPUs (AMD EPYC, Intel Xeon).", "r²SCAN+rVV10 elastic constants in VASP, 6 runs (100 atoms): 1,020 to 2,201 s each on 16 vCPUs (AMD EPYC).", "HSE06 levels in VASP, 4 runs (100 atoms): 190 to 253 s each on 16 vCPUs (AMD EPYC).", "r²SCAN optical spectrum in VASP, 4 runs (100 atoms): 401 to 737 s each on 16 vCPUs (AMD EPYC, Intel Xeon)."]}